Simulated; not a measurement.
{"formula": "Ca2TiO4", "space_group": "Pnma", "property": "surface energy and band edges", "of": {"face": "(1 1 0)", "termination": "2 O, with TiO at 0.82 Å beneath it as cut"}, "method": {"name": "r²SCAN on a slab, with HSE06 for the band edges that are marked so", "program": "dft", "known_error": "In our tests on ten faces, ionisation energies were on average 0.4 eV off in HSE06 and 0.8 in r²SCAN, and up to 1.1 and 1.7 too low (MgO), and seven faces' affinities 0.3 and 0.4 eV off on average, and up to 0.9 and 1.2; the surface energy is untested."}, "notes": ["The band edges are the crystal's own, and leave out the face's states in the gap.", "The cut isn't flat, but goes round some atoms.", "The cut breaks 16.8 Ca–O (2.31 to 2.41 Å) bonds per nm², for the two new faces together.", "The slab is bare and stoichiometric. A learned potential (PET-OMat) chose its cut and starting positions, from which r²SCAN relaxed it, with its middle held. A reconstruction may have been missed.", "The remaining notes are on the crystal's structure and ground state.", "In a wide-gap oxide of Ti, V, Nb, Ta, Mo or W, the gap in r²SCAN is typically 0 to 15% below the measured edge of absorption, by our tests."], "caution": "Some of these results are doubtful; see the notes after them.", "values": {"surface_energy_J_per_m2": 1.28, "ionisation_energy_eV": 7.11, "electron_affinity_eV": 2.35, "ionisation_energy_hse06_eV": 7.86, "electron_affinity_hse06_eV": 2.03, "gap_at_face_eV": 2.49, "filled_surface_states_above_valence_top_eV": 1.54, "empty_surface_states_below_conduction_bottom_eV": 0.73, "tensile_surface_stress_averaged_over_directions_N_per_m": -0.1, "outer_atoms_move_out_from_slab_middle_A": {"O": {"least": -0.86, "greatest": 0.13}}}, "structure": {"cell": {"a": 11.356, "b": 6.754, "c": 5.39}, "sites": [["Ca", "4a", 0, 0, 0], ["Ca", "4c", 0.2223, 0.25, 0.4929], ["Ti", "4c", 0.4038, 0.25, 0.9351], ["O", "4c", 0.0479, 0.25, 0.7152], ["O", "4c", 0.4071, 0.25, 0.2755], ["O", "8d", 0.1633, 0.5397, 0.2802]], "relaxed_in": "r²SCAN", "starting_structure": "a guess, made by putting other elements into another crystal's structure, and relaxing or resizing it with learned potentials", "slab": {"atoms": 84, "thickness_A": 17.4, "surface_cell": {"a": 5.39, "b": 13.21, "gamma": 90.0}}}, "ground_state": {"method": "r²SCAN", "program": "dft", "energy_above_hull_meV_per_atom": 0, "magnetic_order": "none"}, "notes_on_the_results": {"notes": ["Relaxing moves O atoms by up to 1.3 Å, so the values are of a face that has rearranged, and may no longer end as it was cut."]}, "run_times": {"this_property": ["The learned potential PET-OMat, first guess at the structure, which DFT may not use (28 atoms): 13 s on 4 vCPUs (AMD EPYC).", "The learned potential PET-OMat, screening and relaxations of candidate slabs, 3 runs (at most 128 atoms): from 2.7 min (1 face) to 12 min (13 faces) on 16 vCPUs (AMD EPYC), summing to 19 min.", "r²SCAN relaxation in a fixed cell, 6 runs (cell with vacuum): from 13 s (28 atoms, 9 k-points, 4 steps) to 52 s (84 atoms, 6 k-points, 7 steps) on 16 vCPUs (AMD EPYC), summing to 3.4 min.", "r²SCAN single point, 6 runs: from 18 s (28 atoms, 36 k-points) to 46 s (56 atoms, 3 k-points, cell with vacuum) on 4 vCPUs (AMD EPYC), summing to 2.8 min.", "r²SCAN single point, 6 runs (cell with vacuum): from 16 s (56 atoms, 6 k-points) to 48 s (84 atoms, 8 k-points) on 16 vCPUs (AMD EPYC), summing to 2.9 min.", "r²SCAN single point with band energies, 3 runs (cell with vacuum): from 49 s (56 atoms, 12 k-points, bands at 22 k-points) to 2.0 min (84 atoms, 8 k-points, bands at 18 k-points) on 16 vCPUs (AMD EPYC), summing to 4.5 min.", "r²SCAN single point with band energies, 2 runs (28 atoms, bands at 1 k-point): 14 s (16 k-points) and 15 s (18 k-points) on 4 vCPUs (AMD EPYC).", "HSE06 single point, 4 runs: from 16 s (28 atoms, 18 k-points) to 1.9 min (56 atoms, 6 k-points, cell with vacuum) on 16 vCPUs (AMD EPYC), summing to 3.9 min.", "Together these used 9.1 vCPU-hours.", "These runs were for 3 cuts of its faces together."]}}